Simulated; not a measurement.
{"formula": "Be2B", "space_group": "Fm-3m", "property": "the elastic constants, and the bulk, shear and Young's moduli", "method": {"name": "small strains, starting from the crystal as relaxed in revTPSS", "program": "VASP 6.6.1", "run_in": "revTPSS", "as_run": ["VASP strained the relaxed crystal, in revTPSS."], "in_general": "The cell is strained slightly along each independent direction, its atoms are relaxed, and the elastic constants are read from the stresses, in the ground state's own method and magnetic order. The moduli are Hill's means for a dense polycrystal at 0 K. They say how a perfect crystal gives at first, and nothing of when it yields or breaks. Our DFT code, VASP or ABINIT gives the forces and stresses, and our own scripts fit the constants to them. Outside our DFT code they also relax the atoms, and they correct VASP's stress for its cutoff."}, "notes": ["VASP strained the relaxed crystal, in revTPSS."], "structure": {"cell": {"a": 4.558}, "sites": [["Be", "8c", 0.25, 0.25, 0.25], ["B", "4a", 0, 0, 0]], "relaxed_in": "revTPSS", "starting_structure": "a measured one from the Crystallography Open Database"}, "values": {"bulk_modulus_in_GPa": 148, "shear_modulus_in_GPa": 113, "Young's_modulus_in_GPa": 270}, "notes_on_the_results": {"notes": ["Elastic constants in GPa (atoms relaxed under strains of about 2%): C₁₁ = 264, C₁₂ = 89.8, C₄₄ = 134.", "A polycrystal, by Hill's mean: bulk modulus 148 GPa, shear modulus 113 GPa, Young's modulus 270 GPa, Poisson's ratio 0.20."]}, "run_times": {"this_calculation": ["The learned potential PET-OMat, finite-difference Hessian to precondition DFT's relaxation, 2 runs (3 atoms): 7 to 8 s each on 4 vCPUs (AMD EPYC).", "VASP, revTPSS relaxation in a fixed cell for the elastic constants, 2 runs (3 atoms, 23×23×23 k-mesh, 3 steps): 92 s to 2.1 min each on 16 vCPUs.", "Together these used 60 vCPU-minutes."]}}